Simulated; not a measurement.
{"formula": "C15H12N2OS", "space_group": "P-1", "property": "relaxed structure and formation energy", "method": {"name": "r²SCAN+rVV10", "program": "dft", "known_error": "On molecular and organic crystals with hydrogen in our tests, none with a Hubbard U, it put 14 formation energies 0.1 eV per atom below their measured enthalpies, and made volumes 5% too small, on average. Its competing phases and elements may have used any of our builds. Put on one zero, their energies agreed within 0.13 meV per atom in nine of ten, but about one magnetic run in fifty ended in another state."}, "notes": ["The hull is built from a list of measured and predicted phases of these elements, in the same method. Most of those were relaxed by a learned potential and then loosely by DFT, which in a few left the potential's cell as it was.", "The formation energy leaves out zero-point energy, which matters with so much hydrogen.", "The cohesive energy is relative to free atoms, and not to free molecules.", "An organic compound can lie far above the hull and still keep, since its bonds change only over high barriers.", "The groups are judged by their atoms' distances, and leave out bonds to metals.", "A label such as C1 counts that element's sites, in the structure's order.", "The formation energy is relative to graphite, H₂ molecules, O₂ molecules, N₂ molecules and orthorhombic S₈.", "Our list of phases has no other structure of this formula, so none was compared."], "caution": "Some of these results are doubtful; see the notes after them.", "structure": {"cell": {"a": 3.927, "b": 10.806, "c": 14.221, "alpha": 89.96, "beta": 86.5, "gamma": 81.23}, "sites": [["C", "2i", 0.0197, 0.2789, 0.3592], ["C", "2i", 0.0428, 0.8464, 0.6264], ["C", "2i", 0.089, 0.0604, 0.3054], ["C", "2i", 0.1154, 0.6311, 0.571], ["C", "2i", 0.1296, 0.1326, 0.945], ["C", "2i", 0.2398, 0.2361, 0.8875], ["C", "2i", 0.2151, 0.3076, 0.2753], ["C", "2i", 0.2337, 0.8766, 0.5447], ["C", "2i", 0.2705, 0.088, 0.2251], ["C", "2i", 0.2985, 0.2422, 0.7918], ["C", "2i", 0.2956, 0.6639, 0.4911], ["C", "2i", 0.2998, 0.4299, 0.2598], ["C", "2i", 0.334, 0.2114, 0.209], ["C", "2i", 0.3556, 0.7875, 0.4771], ["C", "2i", 0.4268, 0.4272, 0.8246], ["H", "2i", 0.0451, 0.9649, 0.3187], ["H", "2i", 0.078, 0.5344, 0.5795], ["H", "2i", 0.0801, 0.0575, 0.8989], ["H", "2i", 0.104, 0.8361, 0.0104], ["H", "2i", 0.2176, 0.5033, 0.3123], ["H", "2i", 0.2616, 0.1679, 0.7441], ["H", "2i", 0.3286, 0.0943, 0.9922], ["H", "2i", 0.2791, 0.9726, 0.5366], ["H", "2i", 0.3721, 0.0168, 0.1729], ["H", "2i", 0.3965, 0.5937, 0.438], ["H", "2i", 0.4593, 0.6754, 0.8688], ["H", "2i", 0.5034, 0.8103, 0.4143], ["O", "2i", 0.4862, 0.7676, 0.8703], ["N", "2i", 0.402, 0.3485, 0.7561], ["N", "2i", 0.4757, 0.4567, 0.1835], ["S", "2i", 0.3157, 0.3746, 0.9363]], "relaxed_in": "r²SCAN+rVV10", "before_relaxation": {"source": "a measured one from the Crystallography Open Database", "space_group": "P-1", "cell": {"a": 4.172, "b": 10.972, "c": 14.185, "alpha": 88.49, "beta": 86.54, "gamma": 81.43}, "sites": [["C", "2i", 0.0254, 0.2766, 0.3581], ["C", "2i", 0.0452, 0.8453, 0.6263], ["C", "2i", 0.081, 0.0631, 0.3071], ["C", "2i", 0.1068, 0.6347, 0.5744], ["C", "2i", 0.1115, 0.1418, 0.9402], ["C", "2i", 0.2226, 0.2457, 0.8824], ["C", "2i", 0.2241, 0.3031, 0.2758], ["C", "2i", 0.2368, 0.8729, 0.5457], ["C", "2i", 0.2622, 0.0885, 0.2293], ["C", "2i", 0.2758, 0.2561, 0.7889], ["C", "2i", 0.2884, 0.665, 0.4966], ["C", "2i", 0.3179, 0.4234, 0.2596], ["C", "2i", 0.3362, 0.209, 0.2122], ["C", "2i", 0.3545, 0.7858, 0.4815], ["C", "2i", 0.4098, 0.4339, 0.822], ["H", "2i", 0.035, 0.982, 0.3191], ["H", "2i", 0.07, 0.5495, 0.5835], ["H", "2i", 0.0749, 0.0778, 0.8991], ["H", "2i", 0.0867, 0.8285, 0.0243], ["H", "2i", 0.245, 0.4871, 0.3088], ["H", "2i", 0.248, 0.193, 0.7439], ["H", "2i", 0.2751, 0.1097, 0.9827], ["H", "2i", 0.279, 0.954, 0.5369], ["H", "2i", 0.344, 0.028, 0.1831], ["H", "2i", 0.374, 0.603, 0.4497], ["H", "2i", 0.452, 0.691, 0.867], ["H", "2i", 0.488, 0.804, 0.4244], ["O", "2i", 0.4804, 0.7732, 0.8667], ["N", "2i", 0.3817, 0.3625, 0.7527], ["N", "2i", 0.4922, 0.4496, 0.1853], ["S", "2i", 0.3047, 0.3784, 0.9322]]}}, "values": {"formation_energy_eV_per_atom": -0.049, "energy_above_hull_meV_per_atom": 209, "cohesive_energy_eV_per_atom": 5.18, "band_gap_eV": 1.78, "gap_is_direct": false, "least_direct_gap_eV": 2.13, "density_g_per_cm3": 1.5, "volume_Å3_per_atom": 9.6, "magnetic_order": "none", "covalent_groups_of_non_metals_per_formula_unit": {"C15H12N2OS": 1}, "dimensions_of_bonding": 0, "is_polar": false, "nearest_neighbours_Å": {"H–O": 1.02, "C–H": 1.08, "C–N": 1.31, "C–O": 1.33, "C–C": 1.37, "C–S": 1.72}, "neighbours": {"C1, C2 and C7": "3 C at 1.41 to 1.44 Å", "C3, C4, C8, C9, C11 and C14": "1 H at 1.08 to 1.09 Å and 2 C at 1.37 to 1.42 Å (C–C–C 119 to 122°)", "C5": "3 H at 1.09 Å and 1 C at 1.49 Å", "C6": "2 C at 1.37 and 1.49 Å (129° apart) and 1 S at 1.72 Å", "C10 and C12": "1 H at 1.08 to 1.09 Å, 1 N at 1.31 to 1.36 Å and 1 C at 1.37 to 1.43 Å (N–C–C 117 to 122°)", "C13": "1 O at 1.33 Å and 2 C at 1.41 Å", "C15": "2 N at 1.31 and 1.37 Å (127° apart) and 1 S at 1.74 Å", "H1, H2, H3, H4, H5, H6, H7, H8, H9, H10 and H12": "1 C at 1.08 to 1.09 Å", "H11": "1 O at 1.02 Å, facing 1 N at 1.59 Å (O–H···N 150°)", "O": "1 H at 1.02 Å and 1 C at 1.33 Å", "N1 and N2": "2 C at 1.31 to 1.37 Å (110 to 119° apart)", "S": "2 C at 1.72 and 1.74 Å (90° apart)"}, "lowest_mixture_of_other_formulas": [{"formula": "C", "share_of_atoms": 0.468}, {"formula": "(NH4)2S", "space_group": "Fm-3m", "share_of_atoms": 0.355, "formation_energy_eV_per_atom": -0.377, "structure_is_from": "OQMD"}, {"formula": "H2O", "space_group": "R-3", "share_of_atoms": 0.097, "formation_energy_eV_per_atom": -1.067, "structure_is_from": "the Materials Project"}, {"formula": "CH4", "space_group": "I-43m", "share_of_atoms": 0.081, "formation_energy_eV_per_atom": -0.258, "structure_is_from": "the Materials Project"}], "energy_above_that_mixture_meV_per_atom": 209}, "measured": ["Measured at an unlisted temperature: a = 4.172 Å, b = 10.972 Å, c = 14.185 Å, α = 88.49°, β = 86.54° and γ = 81.43° (Phukan and Baruah, Crystal Growth & Design, 2015; COD 4512850). The relaxed volume is 7.1% smaller. In the measured cell, the relaxed fractional coordinates put every atom but H within 0.18 Å of its measured place, and every H within 0.30 Å. A measured place of H is often rough, above all where it was found with X-rays, which hardly see H and put it too near the atom that it is bonded to."], "notes_on_the_results": {"notes": ["DFT reaches this structure both by itself and after a learned potential has taken the relaxation's first steps. No distortion of lower symmetry was looked for, except any that an order of spins or orbitals brings, so the crystal may be unstable against one.", "Its volume ends 7% smaller than in the measured structure from which it began. The calculation leaves out thermal and zero-point expansion.", "The strongest bonds, judged by their lengths, form separate C₁₅H₁₂ON₂S groups, and the shortest contact between those is H–H at 2.13 Å. Between atoms other than H it is O–S at 3.23 Å.", "No moments survive from a start with parallel spins.", "The band gap is indirect, from the zone-boundary point k = (0.5, 0.5, 0) to the zone-boundary point k = (0, 0.5, −0.5). The least direct gap lies at a point near k = (0.49, 0.67, 0.34). Here k is in the reciprocal axes of the conventional cell.", "In our tests on crystals of molecules, so narrow a gap in r²SCAN+rVV10 was typically 25 to 40% narrower than HSE06's, which may itself be too narrow."]}, "run_times": {"relaxation_and_ground_state": ["The learned potential PET-MAD, first guess at the structure, which DFT may not use (62 atoms): 65 s on 4 vCPUs (AMD EPYC).", "r²SCAN+rVV10 single point, 2 runs (62 atoms, 16 k-points, spin-polarised): 16 to 28 s each on 16 vCPUs (Intel Xeon).", "r²SCAN+rVV10 relaxation, 5 runs (62 atoms): from 16 s (20 k-points, 2 steps) to 44 s (20 k-points, 12 steps) on 16 vCPUs (Intel Xeon), summing to 2.8 min.", "r²SCAN+rVV10 single point with band energies, 3 runs (62 atoms, 20 k-points): from 29 s (bands at 71 k-points) to 40 s (bands at 15 k-points) on 16 vCPUs (Intel Xeon), summing to 99 s.", "Together these used 86 vCPU-minutes."]}}